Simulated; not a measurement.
{"series": "The Σ55 (9-52)[11-2] symmetric tilt boundary in bcc crystals", "what_changes": "the crystal", "about": "These values are gathered from the members' own records, and the series may have further members that aren't given here. A pair of members is compared in the methods that have both. The methods disagree on it if two put it in opposite orders, each by more than any stated margin, and it's otherwise too close to tell if one is within that margin. Signs are counted likewise. A percentage is null where the mean size is within the margin. Agreement between methods doesn't show that they're right.", "quantities": [{"quantity": "the boundary's energy, in J/m²", "methods_and_checks": ["DFT at 0 K in the DFT code, on the lowest form that a search with potentials found, but for any that was set aside. r²SCAN relaxed it, and PBEsol and RPBE are single points, scaled to their own bulk volumes. The parted faces keep the boundary's repeat, with no larger reconstruction, and may keep part of the boundary. This sort missed its lab check, of clean boundaries in metals. The median of three of our higher-energy boundaries stood for a polycrystal. The energies were measured hot, and ours are at 0 K. Works of separation are unchecked."], "members": [{"member": "Mo", "r²SCAN": 2.218, "PBEsol": 2.174, "RPBE": 1.986}, {"member": "Nb", "r²SCAN": 1.246, "PBEsol": 1.348, "RPBE": 1.204}, {"member": "Ta", "note": "The grains are distorted even in their middles (an atom's neighbours lie up to 0.30 Å from their places), so the two boundaries interact. ", "r²SCAN": 1.362, "PBEsol": 1.421, "RPBE": 1.251}, {"member": "W", "r²SCAN": 2.901, "PBEsol": 2.788, "RPBE": 2.59}], "agreement": {"margin": 0.02, "all methods": {"on_each_member's_sign": {"agree": 4, "disagree": 0}, "on_each_pair's_order": {"agree": 6, "disagree": 0}}, "PBEsol against r²SCAN": {"on_each_member's_sign": {"agree": 4, "disagree": 0}, "on_each_pair's_order": {"agree": 6, "disagree": 0}, "mean_difference": 0.001, "mean_absolute_difference_as_percent_of_the_mean_size": 4.1, "mean_absolute_difference_in_changes_between_members_as_percent_of_their_mean_size": 12.9}, "RPBE against r²SCAN": {"on_each_member's_sign": {"agree": 4, "disagree": 0}, "on_each_pair's_order": {"agree": 6, "disagree": 0}, "mean_difference": -0.174, "mean_absolute_difference_as_percent_of_the_mean_size": 9.0, "mean_absolute_difference_in_changes_between_members_as_percent_of_their_mean_size": 15.9}}}, {"quantity": "the work of separation, in J/m²", "methods_and_checks": ["DFT at 0 K in the DFT code, on the lowest form that a search with potentials found, but for any that was set aside. r²SCAN relaxed it, and PBEsol and RPBE are single points, scaled to their own bulk volumes. The parted faces keep the boundary's repeat, with no larger reconstruction, and may keep part of the boundary. This sort missed its lab check, of clean boundaries in metals. The median of three of our higher-energy boundaries stood for a polycrystal. The energies were measured hot, and ours are at 0 K. Works of separation are unchecked."], "members": [{"member": "Mo", "r²SCAN": 4.47, "PBEsol": 4.74, "RPBE": 3.84}, {"member": "Nb", "r²SCAN": 3.63, "PBEsol": 3.8, "RPBE": 3.08}, {"member": "Ta", "note": "The grains are distorted even in their middles (an atom's neighbours lie up to 0.30 Å from their places), so the two boundaries interact. ", "r²SCAN": 4.29, "PBEsol": 4.35, "RPBE": 3.68}, {"member": "W", "r²SCAN": 5.03, "PBEsol": 5.21, "RPBE": 4.35}], "agreement": {"margin": 0.04, "all methods": {"on_each_member's_sign": {"agree": 4, "disagree": 0}, "on_each_pair's_order": {"agree": 6, "disagree": 0}}, "PBEsol against r²SCAN": {"on_each_member's_sign": {"agree": 4, "disagree": 0}, "on_each_pair's_order": {"agree": 6, "disagree": 0}, "mean_difference": 0.17, "mean_absolute_difference_as_percent_of_the_mean_size": 3.9, "mean_absolute_difference_in_changes_between_members_as_percent_of_their_mean_size": 14.6}, "RPBE against r²SCAN": {"on_each_member's_sign": {"agree": 4, "disagree": 0}, "on_each_pair's_order": {"agree": 6, "disagree": 0}, "mean_difference": -0.618, "mean_absolute_difference_as_percent_of_the_mean_size": 14.2, "mean_absolute_difference_in_changes_between_members_as_percent_of_their_mean_size": 9.4}}}, {"quantity": "the excess volume, in Å³/Å²", "methods_and_checks": ["DFT at 0 K in the DFT code, on the lowest form that a search with potentials found, but for any that was set aside. r²SCAN relaxed it, and PBEsol and RPBE are single points, scaled to their own bulk volumes. The parted faces keep the boundary's repeat, with no larger reconstruction, and may keep part of the boundary. This sort missed its lab check, of clean boundaries in metals. The median of three of our higher-energy boundaries stood for a polycrystal. The energies were measured hot, and ours are at 0 K. Works of separation are unchecked."], "members": [{"member": "Mo", "r²SCAN": 0.28}, {"member": "Nb", "r²SCAN": 0.16}, {"member": "Ta", "note": "The grains are distorted even in their middles (an atom's neighbours lie up to 0.30 Å from their places), so the two boundaries interact. ", "r²SCAN": 0.24}, {"member": "W", "r²SCAN": 0.34}]}]}